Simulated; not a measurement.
{"formula": "Ba3Bi2O7", "space_group": "I4/mmm", "property": "surface energy and work function", "of": {"face": "(1 0 3)", "terminations": ["half a plane of O, with BiO at 0.36 Å, O at 0.74 Å and Ba at 1.12 Å beneath it as cut", "half a plane of O, with Ba at 0.55 Å beneath it as cut"]}, "method": {"name": "r²SCAN on a slab", "program": "dft", "known_error": "In our r²SCAN tests, work functions were 0.2 eV too low on average and up to 0.7 (37 faces of 16 crystals), and five elements' mean surface energies within 21% of measurement; compounds' are untested."}, "notes": ["The surface stress is rough: in our test on one face of a metal, it went from 0.8 to 1.9 N/m with the mesh and the thickness.", "The cut leaves half of one plane on each side, and a face that ends in a whole plane can have very different values.", "The cut breaks 23.1 Ba–O (2.54 to 3.11 Å) and 5.3 Bi–O (2.19 to 2.22 Å) bonds per nm², for the two new faces together.", "The slab's two sides differ, so its energy and stress are their means, and any pair of numbers is in the order of the terminations.", "The slab is bare and stoichiometric. A learned potential (PET-OMat) chose its cut and starting positions, from which r²SCAN relaxed it, with its middle held. A reconstruction may have been missed, and no other thickness was tried.", "The values leave out spin–orbit coupling."], "caution": "Some of these results are doubtful; see the notes after them.", "values": {"mean_surface_energy_J_per_m2": 0.72, "work_function_eV": [4.5, 2.55], "mean_tensile_surface_stress_averaged_over_directions_N_per_m": 0.7, "outer_atoms_move_out_from_slab_middle_A": [{"O": -0.49}, {"O": -0.34}]}, "structure": {"cell": {"a": 4.376, "c": 22.163}, "sites": [["Ba", "2a", 0, 0, 0], ["Ba", "4e", 0, 0, 0.186], ["Bi", "4e", 0, 0, 0.3998], ["O", "2b", 0, 0, 0.5], ["O", "4e", 0, 0, 0.3006], ["O", "8g", 0, 0.5, 0.0987]], "relaxed_in": "r²SCAN", "starting_structure": "a calculated one from the Alexandria database", "slab": {"atoms": 72, "thickness_A": 11.3, "surface_cell": {"a": 8.75, "b": 13.06, "gamma": 99.6}}}, "ground_state": {"method": "r²SCAN", "program": "dft", "energy_above_hull_meV_per_atom": 21, "magnetic_order": "none"}, "notes_on_the_results": {"notes": ["Relaxed in a learned potential, the crystal itself gains a little by distorting, which may have lowered this surface energy by up to 0.05 J/m².", "Another cut of this face gives 0.76 J/m², as the mean of its two sides.", "Another cut of this face gives 0.72 J/m², as the mean of its two sides.", "Another cut of this face gives 0.71 J/m².", "The remaining notes are on the crystal's structure and ground state.", "The crystal lies 21 meV per atom above another structure of this formula, one built by analogy with a form of Ba₃Sn₂O₇, in space group P2_1/m.", "By the formula's charges, its Bi has a partly filled s shell, so in the real crystal those ions may split into two valences and open a gap. In our tests BaBiO₃, SrBiO₃ and BiO₂ were metals with one Bi site, but had gaps in lower forms with two."]}, "run_times": {"this_property": ["The learned potential PET-OMat, first guess at the structure, which DFT may not use (12 atoms): 8 s on 4 vCPUs (Intel Xeon).", "The learned potential PET-OMat, screening and relaxations of candidate slabs, 4 runs (at most 112 atoms): from 53 s (1 face) to 11 min (14 faces) on 16 vCPUs (AMD EPYC), summing to 16 min.", "r²SCAN relaxation in a fixed cell, 6 runs (cell with vacuum): from 10 s (12 atoms, 81 k-points, 3 steps) to 5.2 min (72 atoms, 15 k-points, 9 steps) on 16 vCPUs (AMD EPYC), summing to 15 min.", "r²SCAN single point (12 atoms, 169 k-points, cell with vacuum): 30 s on 4 vCPUs (AMD EPYC).", "r²SCAN single point, 9 runs: from 25 s (12 atoms, 1,014 k-points) to 4.1 min (72 atoms, 35 k-points, cell with vacuum) on 16 vCPUs (AMD EPYC), summing to 17 min.", "r²SCAN single point with band energies (72 atoms, 35 k-points, bands at 17 k-points, cell with vacuum): 3.4 min on 16 vCPUs (AMD EPYC).", "Together these used 14 vCPU-hours.", "These runs were for 6 cuts of its faces together."]}}